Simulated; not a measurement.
{"formula": "Sr2Mn2O4Se", "space_group": "Pnma", "property": "relaxed structure and formation energy", "method": {"name": "r²SCAN", "program": "dft", "known_error": "On oxides and halides in our tests, it missed measured formation enthalpies by 0.07 eV per atom and volumes by 1% on average. Its competing phases and elements may have used one too. Put on one zero, their energies agreed within 0.13 meV per atom in nine of ten, but about one magnetic run in fifty ended in another state."}, "notes": ["A learned potential took the relaxation's first steps, and DFT finished it. No distortion of lower symmetry was looked for, except any that an order of spins or orbitals brings, so the crystal may be unstable against one.", "The hull is built from a list of measured and predicted phases of these elements, in the same method. Most of those were relaxed by a learned potential and then loosely by DFT, which in a few left the potential's cell as it was.", "In our tests the cohesive energies of 22 transition metals missed by 0.4 eV per atom on average, and a compound carries its elements' errors in proportion.", "A label such as Mn1 counts that element's sites, in the structure's order.", "Our list of phases has no other structure of this formula, so none was compared.", "r²SCAN can choose the wrong magnetic order, or give one to a crystal that really has none."], "caution": "Some of these results are doubtful; see the notes after them.", "values": {"formation_energy_eV_per_atom": -2.454, "energy_above_hull_meV_per_atom": 0, "cohesive_energy_eV_per_atom": 5.11, "band_gap_eV": 1.53, "gap_is_direct": true, "least_direct_gap_eV": 1.53, "density_g_per_cm3": 4.64, "volume_Å3_per_atom": 17.04, "magnetic_order": "antiferromagnetic", "kind_of_order_is_decided_in_this_method": true, "net_moment_μB_per_formula_unit": 0.0, "dimensions_of_bonding": 3, "is_polar": false, "nearest_neighbours_Å": {"Mn–O": 1.89, "Sr–O": 2.46, "Mn–Se": 2.73}, "neighbours": {"Sr": "4 O (1 at 2.46, 1 at 2.47 and 2 at 2.48 Å) and 2 Se at 3.25 and 3.31 Å [1 more Se at 3.88 Å]", "Mn1": "4 O (2 at 1.89 and 2 at 1.90 Å), 2 Mn at 2.72 and 2.73 Å and 1 Se at 2.95 Å [1 more Se at 3.51 Å]", "Mn2": "4 O at 1.91 Å, 2 Mn at 2.72 and 2.73 Å and 1 Se at 2.73 Å", "O1": "2 Mn at 1.89 and 1.91 Å (92° apart) and 2 Sr at 2.47 and 2.48 Å", "O2": "2 Mn at 1.90 and 1.91 Å (91° apart) and 2 Sr at 2.46 and 2.48 Å", "Se": "2 Mn at 2.73 and 2.95 Å (135° apart) and 4 Sr (2 at 3.25 and 2 at 3.31 Å)"}, "shortest_distances_of_other_pairs_Å": {"Sr–Mn": 3.33, "Sr–Sr": 3.94}, "lowest_mixture_of_other_formulas": [{"formula": "Sr2Mn2O5", "space_group": "Pbam", "share_of_atoms": 0.333, "formation_energy_eV_per_atom": -2.637, "structure_is_from": "the Materials Project"}, {"formula": "Mn3O4", "space_group": "I4_1/amd", "share_of_atoms": 0.259, "formation_energy_eV_per_atom": -2.083}, {"formula": "SrSe", "space_group": "Fm-3m", "share_of_atoms": 0.222, "formation_energy_eV_per_atom": -2.376, "structure_is_from": "the Materials Project"}, {"formula": "SrMnO3", "space_group": "C222_1", "share_of_atoms": 0.185, "formation_energy_eV_per_atom": -2.631, "structure_is_from": "the Materials Project"}], "energy_above_that_mixture_meV_per_atom": -19}, "structure": {"cell": {"a": 9.435, "b": 10.341, "c": 6.287}, "sites": [["Sr", "8d", 0.13, 0.0495, 0.2309], ["Mn", "4c", 0.1168, 0.25, 0.7196], ["Mn", "4c", 0.3786, 0.25, 0.5359], ["O", "8d", 0.0235, 0.1286, 0.8943], ["O", "8d", 0.2304, 0.1267, 0.5733], ["Se", "4c", 0.3888, 0.25, 0.1013]], "relaxed_in": "r²SCAN", "before_relaxation": {"source": "a calculated one from the Materials Project", "space_group": "Pnma", "cell": {"a": 9.665, "b": 10.449, "c": 6.354}, "sites": [["Sr", "8d", 0.1285, 0.0484, 0.2348], ["Mn", "4c", 0.1201, 0.25, 0.725], ["Mn", "4c", 0.3794, 0.25, 0.532], ["O", "8d", 0.0244, 0.1269, 0.898], ["O", "8d", 0.2312, 0.1247, 0.5746], ["Se", "4c", 0.3852, 0.25, 0.0907]]}}, "notes_on_the_results": {"notes": ["The formation energy is relative to fcc Sr (ferromagnetic in r²SCAN, unlike the real metal; the moments lower it by about 8 meV per atom), antiferromagnetic δ-Mn (lower in r²SCAN than its usual form), O₂ molecules and trigonal Se.", "The relaxed crystal is itself among the listed phases, one from the Materials Project, and the Materials Project or the COD lists a sample in its space group.", "The band gap is direct, at the zone-boundary point k = (0, 0, 0.5). Here k is in the reciprocal axes of the conventional cell.", "Without a U, the gap in r²SCAN of a compound with moments on an open d shell can be several times too narrow."]}, "run_times": {"relaxation_and_ground_state": ["The learned potential PET-OMat, first guess at the structure, which DFT may not use (36 atoms): 8 s on 4 vCPUs (Intel Xeon).", "r²SCAN single point, 11 runs (36 atoms, 16 k-points, spin-polarised): from 41 s to 72 s (both of those: light settings) on 4 vCPUs, summing to 11 min.", "r²SCAN single point, 45 runs (spin-polarised): from 10 s (36 atoms, 16 k-points, light settings) to 53 s (36 atoms, 60 k-points) on 16 vCPUs (AMD EPYC), summing to 14 min.", "r²SCAN relaxation, 3 runs (36 atoms, 16 k-points, spin-polarised): from 26 s to 44 s (both of those: 6 steps) on 16 vCPUs (AMD EPYC), summing to 1.7 min.", "r²SCAN single point with band energies, 2 runs (36 atoms, 60 k-points, spin-polarised): 91 s (bands at 22 k-points) and 2.0 min (bands at 55 k-points) on 16 vCPUs (AMD EPYC).", "Together these used 5.9 vCPU-hours."]}}